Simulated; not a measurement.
{"material": "amorphous SiO₂/largely crystalline HfO₂ with an oxide layer of 50% Pm and 50% Zr, at 3.6×10¹⁴ cations/cm²", "family": "thinner and thicker dipole layers between amorphous silica and largely crystalline hafnia", "design": {"dopant": "Pm", "codopant": "Zr", "share": 50, "cations": 4}, "added_cations_1e14_per_cm2": {"Pm": 1.81, "Zr": 1.81}, "method": "Learned potentials made this structure. NEP89 quenched the two films, and PET-MAD relaxed them, and then, with every mass set to 25 u, melted the middle of the stack at 5000 K, held it at 3200 K for 4.5 ps, cooled it to 1400 K in 9 ps and then to 100 K, and relaxed it. r²SCAN in our DFT code at 500 eV (PAW, Γ point, dipole correction) then relaxed it for up to 12 steps, towards 0.12 eV/Å. Atoms tagged 0 stayed where the potentials put them, and those tagged 2 moved as one body. The undoped stacks' and crystalline oxides' values were calculated beforehand in our DFT code, with the same PAW files. A threshold shift is the vacuum step of a blank, which is the same stack with a layer of HfO₂, less this stack's. The learned potential is poor for open 4f shells, so it melted La in place of Pm, and only the DFT relaxation tells the two apart. There Pm is trivalent, with its 4f electrons held in the core, so their levels are left out of the gap. The blank's layer has as many cations as this one. What HSE06 adds to the blank is taken from a blank with eight. No cell was tested for whether bonds still join the silica to the hafnia.", "check_against_measurements": "At this dose the method failed its check. With La, Al and Y, mean shifts from the blank were 0.165 V off, where predicting no shift gives 0.166, though the three came out in the measured order. From the stack with no layer, which wasn't the check's zero, they were 0.05 V off. The measured values were interpolated or scaled from other doses, and the other elements and quantities are unchecked at this one. No measured shift was compared for Pm. No measured shift was compared for Zr.", "limits": "There is no silicon channel, gate metal or fixed charge, and the layer was put at the interface by hand. The potentials have no explicit long-range electrostatics. PET-MAD's energies favour large dipoles more than r²SCAN's do, so it probably exaggerates differences between layers. The slab's free faces can set its gap. The melt's height is fixed by an assumed volume for each oxide, which the added thickness mostly repeats.", "note": "This is one small glass. Its step scatters from glass to glass by 0.6 to 1.2 V, depending on the layer, so only the mean of many is a prediction. A state's shares are as our DFT code divides it among the atoms, and another division would give other shares.", "caution": "Some of these results are doubtful; see the notes after them.", "zero_of_the_shifts": "The blank only adds HfO₂ to HfO₂, which should shift nothing, yet its vacuum step lies 0.21 ± 0.05 V from that of the stack with no layer, for an unknown cause. So the zero of these shifts is unsure by about that much, and those from the blank were mostly more negative than the measured ones.", "threshold_shift_of_all_cells_V": {"mean": -0.258, "standard_error": 0.069, "cells": 127, "mean_from_the_stack_with_no_layer": -0.045}, "r2SCAN": {"vacuum_step_hafnia_less_silica_eV": -2.023, "slab_gap_eV": 3.97, "highest_filled_state_shares": {"O": 0.95, "Si": 0.03, "Hf": 0.0, "Pm": 0.01, "Zr": 0.0}, "lowest_empty_state_shares": {"O": 0.39, "Si": 0.0, "Hf": 0.61, "Pm": 0.0, "Zr": 0.0}, "threshold_shift_V": 0.141, "largest_force_left_eV_per_angstrom": 0.374, "dopants": {"Pm": {"effective_coordination_number": 4.98, "oxygen_bond_angstrom": 2.41, "share_of_its_oxygens_on_Si": 0.89, "share_of_its_oxygens_on_Hf": 0.11}, "Zr": {"effective_coordination_number": 5.15, "oxygen_bond_angstrom": 2.059, "share_of_its_oxygens_on_Si": 0.73, "share_of_its_oxygens_on_Hf": 0.36}}, "Si_O_Si_bridges": 39, "oxygens_on_one_Si": 18, "O_O_bonds": 0}, "structure_from_the_learned_potentials": {"cell_angstrom": [10.5, 10.5, 28.0], "elements": "O O Si O O O O Si O O O Si O O O Si O Si Si O O O O O O O Si O Si Si O O O Si O O Si O Si O Si O O O O Si O O Si O Si O O O O Si O O Si O O Si Si O O Si Si O Si Si O O O Hf O Hf O Hf Hf Hf Hf Hf O O O O O Hf O O O O O O O Hf O Hf O Hf O Hf O O Hf O Hf O Hf O O O Hf O O O O Hf O O O O O Hf O Hf Hf O O O Hf O Hf O O O O Hf O Hf O O O O Pm O Zr O Pm O O Zr O O O", "tags": "01110110011110011111010011011001010100000110011000001100011110110000110111122212122222121112121122212221112212111122212212121121121111112222212111111111111", "positions_angstrom": [[8.967, 6.445, 8.306], [7.864, 7.838, 14.961], [3.218, 3.741, 11.611], [4.99, 6.874, 9.764], [9.405, 0.626, 8.192], [8.175, 6.16, 12.739], [9.352, 5.091, 10.489], [9.169, 3.607, 6.437], [5.308, 5.463, 5.478], [9.604, 1.831, 16.775], [7.676, 8.777, 12.548], [8.404, 7.609, 13.419], [5.633, 4.662, 13.394], [7.286, 8.563, 8.07], [1.901, 3.538, 7.719], [0.785, 8.297, 14.202], [8.363, 10.451, 10.525], [2.056, 4.37, 9.091], [9.676, 10.333, 9.583], [3.093, 9.648, 10.011], [4.008, 9.13, 7.559], [3.638, 4.744, 9.252], [6.119, 5.39, 7.911], [0.86, 5.498, 8.979], [3.9, 6.463, 14.432], [6.898, 0.918, 12.39], [3.455, 10.267, 8.554], [7.824, 3.642, 11.931], [4.671, 5.878, 13.078], [6.698, 5.622, 6.359], [3.082, 10.198, 5.397], [0.467, 0.353, 10.342], [2.336, 0.606, 7.73], [8.027, 10.334, 12.099], [7.866, 4.524, 6.012], [9.36, 0.078, 13.019], [9.377, 0.523, 6.565], [7.292, 7.122, 6.003], [1.704, 3.716, 6.116], [3.676, 7.601, 5.263], [1.979, 0.696, 6.136], [2.054, 8.912, 13.455], [5.628, 9.27, 10.726], [3.804, 6.419, 7.443], [4.608, 0.813, 9.077], [3.538, 2.249, 14.168], [3.983, 0.575, 11.947], [8.884, 2.026, 6.113], [8.414, 7.812, 8.98], [9.402, 3.874, 8.022], [4.685, 5.792, 8.634], [0.396, 0.261, 5.988], [3.291, 5.24, 12.311], [2.671, 2.77, 12.85], [2.661, 4.949, 5.554], [9.754, 5.168, 8.927], [0.123, 4.007, 5.755], [10.148, 4.434, 12.932], [10.01, 3.556, 14.293], [5.406, 7.09, 12.251], [7.483, 7.423, 10.294], [7.172, 8.71, 6.436], [8.842, 4.859, 12.003], [1.984, 3.567, 10.529], [8.358, 9.813, 6.067], [4.127, 9.036, 5.942], [3.829, 6.07, 5.86], [2.122, 2.226, 5.56], [5.942, 7.678, 10.799], [4.491, 10.422, 10.603], [5.762, 9.239, 5.77], [9.717, 8.72, 9.24], [9.042, 4.204, 17.297], [7.591, 2.835, 16.496], [9.07, 9.817, 16.979], [3.938, 9.433, 21.202], [0.436, 5.551, 22.682], [2.185, 1.596, 22.305], [2.281, 5.398, 15.081], [7.433, 4.189, 21.212], [5.723, 5.472, 18.599], [2.186, 6.848, 22.31], [9.176, 5.599, 20.73], [7.438, 7.996, 22.737], [9.174, 0.348, 20.719], [0.436, 7.994, 22.733], [2.177, 9.765, 16.989], [0.436, 4.185, 21.207], [4.768, 1.442, 17.266], [10.056, 7.713, 13.351], [7.433, 4.512, 19.211], [5.689, 8.318, 20.921], [5.81, 9.324, 16.879], [2.185, 5.598, 20.727], [2.515, 5.014, 16.976], [0.406, 8.615, 17.167], [7.433, 2.744, 22.735], [7.435, 9.434, 21.202], [9.182, 3.072, 20.918], [9.006, 5.678, 18.579], [9.185, 8.318, 20.918], [0.435, 9.434, 21.204], [7.43, 0.302, 22.676], [1.275, 7.351, 18.372], [7.605, 8.347, 16.877], [0.383, 9.766, 18.941], [9.181, 1.598, 22.304], [5.684, 3.072, 20.921], [2.094, 0.485, 18.597], [5.687, 5.6, 20.728], [3.892, 10.059, 19.104], [4.681, 3.212, 11.232], [0.418, 3.245, 17.497], [5.876, 4.091, 16.995], [3.937, 0.299, 22.675], [2.187, 3.069, 20.915], [0.436, 2.742, 22.728], [9.095, 0.63, 18.587], [5.683, 0.349, 20.717], [3.936, 7.993, 22.732], [7.13, 6.757, 18.026], [2.186, 8.319, 20.918], [7.499, 9.603, 19.033], [5.687, 6.848, 22.315], [0.565, 4.222, 15.391], [4.002, 3.22, 17.126], [5.684, 1.594, 22.305], [9.408, 7.245, 17.341], [7.352, 1.621, 18.261], [0.428, 0.301, 22.675], [5.75, 0.147, 18.452], [8.481, 3.55, 14.823], [2.514, 5.993, 18.736], [0.277, 1.803, 18.957], [1.313, 7.213, 15.359], [0.455, 4.666, 18.982], [7.432, 5.552, 22.692], [9.184, 6.849, 22.314], [3.932, 2.741, 22.734], [3.936, 4.185, 21.209], [2.183, 0.346, 20.722], [3.306, 3.528, 15.196], [3.936, 5.551, 22.684], [3.98, 4.203, 19.006], [1.58, 0.491, 12.217], [0.176, 9.443, 15.195], [6.142, 2.802, 12.54], [2.826, 0.884, 14.627], [3.756, 9.507, 15.32], [7.502, 1.125, 15.453], [5.115, 2.081, 14.17], [9.332, 0.594, 14.987], [4.248, 6.83, 18.503], [0.05, 2.03, 14.156], [2.241, 2.244, 17.534]]}, "structure_after_r2SCAN": {"cell_angstrom": [10.5, 10.5, 28.0], "elements": "O O Si O O O O Si O O O Si O O O Si O Si Si O O O O O O O Si O Si Si O O O Si O O Si O Si O Si O O O O Si O O Si O Si O O O O Si O O Si O O Si Si O O Si Si O Si Si O O O Hf O Hf O Hf Hf Hf Hf Hf O O O O O Hf O O O O O O O Hf O Hf O Hf O Hf O O Hf O Hf O Hf O O O Hf O O O O Hf O O O O O Hf O Hf Hf O O O Hf O Hf O O O O Hf O Hf O O O O Pm O Zr O Pm O O Zr O O O", "tags": "01110110011110011111010011011001010100000110011000001100011110110000110111122212122222121112121122212221112212111122212212121121121111112222212111111111111", "positions_angstrom": [[8.967, 6.445, 8.306], [8.278, 7.988, 14.975], [3.416, 3.818, 11.404], [5.006, 6.895, 9.744], [9.405, 0.626, 8.192], [8.36, 6.292, 12.761], [9.3, 5.093, 10.459], [9.169, 3.607, 6.437], [5.308, 5.463, 5.478], [10.028, 2.176, 16.662], [7.882, 8.878, 12.574], [8.684, 7.74, 13.403], [5.683, 4.614, 13.356], [7.286, 8.563, 8.07], [1.901, 3.538, 7.719], [1.019, 8.574, 14.074], [8.413, 10.59, 10.558], [2.05, 4.367, 9.075], [9.704, 10.369, 9.593], [3.101, 9.629, 9.998], [4.008, 9.13, 7.559], [3.645, 4.748, 9.285], [6.119, 5.39, 7.911], [0.86, 5.498, 8.979], [4.044, 6.518, 14.226], [6.972, 0.903, 12.537], [3.455, 10.267, 8.554], [7.971, 3.687, 12.1], [4.816, 5.886, 12.924], [6.698, 5.622, 6.359], [3.082, 10.198, 5.397], [0.507, 0.388, 10.338], [2.336, 0.606, 7.73], [8.181, 10.428, 12.139], [7.866, 4.524, 6.012], [9.544, 0.251, 12.992], [9.377, 0.523, 6.565], [7.292, 7.122, 6.003], [1.704, 3.716, 6.116], [3.676, 7.601, 5.263], [1.979, 0.696, 6.136], [2.249, 9.28, 13.325], [5.628, 9.298, 10.769], [3.804, 6.419, 7.443], [4.608, 0.813, 9.077], [3.502, 2.562, 14.143], [3.941, 0.517, 12.011], [8.884, 2.026, 6.113], [8.414, 7.812, 8.98], [9.402, 3.874, 8.022], [4.685, 5.792, 8.634], [0.396, 0.261, 5.988], [3.567, 5.358, 11.946], [2.793, 3.025, 12.752], [2.661, 4.949, 5.554], [9.754, 5.168, 8.927], [0.123, 4.007, 5.755], [10.372, 4.672, 12.8], [10.262, 3.852, 14.188], [5.641, 7.088, 12.213], [7.52, 7.454, 10.301], [7.172, 8.71, 6.436], [8.948, 4.962, 12.021], [2.064, 3.496, 10.472], [8.358, 9.813, 6.067], [4.127, 9.036, 5.942], [3.829, 6.07, 5.86], [2.122, 2.226, 5.56], [5.982, 7.712, 10.747], [4.449, 10.412, 10.62], [5.762, 9.239, 5.77], [9.692, 8.75, 9.279], [9.557, 4.585, 17.229], [8.033, 3.264, 16.517], [9.454, 10.188, 16.877], [4.406, 9.768, 21.118], [0.904, 5.887, 22.598], [2.653, 1.931, 22.221], [2.47, 5.694, 15.111], [7.902, 4.524, 21.128], [6.187, 5.772, 18.514], [2.654, 7.184, 22.226], [9.644, 5.934, 20.646], [7.906, 8.332, 22.652], [9.642, 0.683, 20.634], [0.904, 8.33, 22.648], [2.63, 10.155, 16.764], [0.904, 4.521, 21.123], [5.213, 1.829, 17.274], [10.323, 7.908, 13.227], [7.902, 4.796, 19.114], [6.157, 8.654, 20.837], [6.336, 9.704, 16.771], [2.653, 5.933, 20.642], [2.757, 5.223, 16.974], [0.888, 8.992, 17.014], [7.901, 3.079, 22.65], [7.903, 9.77, 21.118], [9.65, 3.408, 20.834], [9.475, 6.024, 18.528], [9.653, 8.654, 20.834], [0.903, 9.769, 21.119], [7.898, 0.637, 22.592], [1.895, 7.727, 18.104], [8.044, 8.646, 16.848], [0.867, 10.09, 18.821], [9.65, 1.933, 22.22], [6.152, 3.407, 20.836], [2.607, 0.747, 18.439], [6.155, 5.936, 20.644], [4.358, 10.332, 19.014], [4.861, 3.124, 11.159], [0.88, 3.558, 17.454], [6.284, 4.447, 16.885], [4.405, 0.634, 22.591], [2.655, 3.404, 20.831], [0.904, 3.077, 22.643], [9.549, 0.961, 18.503], [6.151, 0.684, 20.632], [4.404, 8.328, 22.648], [7.599, 7.05, 17.977], [2.654, 8.654, 20.834], [7.969, 9.918, 18.967], [6.155, 7.183, 22.23], [0.924, 4.392, 15.228], [4.414, 3.556, 17.048], [6.152, 1.93, 22.221], [9.892, 7.664, 17.429], [7.815, 1.945, 18.202], [0.896, 0.636, 22.59], [6.205, 0.443, 18.33], [8.811, 4.04, 14.835], [2.964, 6.311, 18.66], [0.706, 2.15, 18.872], [1.544, 7.505, 15.238], [0.914, 5.01, 18.948], [7.901, 5.887, 22.608], [9.653, 7.184, 22.23], [4.401, 3.076, 22.65], [4.404, 4.52, 21.125], [2.651, 0.681, 20.638], [3.61, 3.845, 15.124], [4.404, 5.886, 22.6], [4.437, 4.51, 18.92], [1.51, 0.854, 12.199], [0.418, 9.714, 15.06], [6.266, 2.803, 12.569], [2.587, 1.326, 14.592], [4.04, 10.22, 14.636], [7.804, 1.634, 15.355], [4.99, 1.933, 14.124], [9.568, 0.897, 14.955], [4.715, 7.094, 18.378], [0.135, 2.301, 13.926], [2.696, 2.541, 17.467]]}, "notes_on_the_results": {"known_limit": "Where our DFT code holds a lanthanide's 4f shell in the core, it uses pslibrary's PAW files with an added f projector. That projector was set by agreement with VASP, so a repeat in VASP isn't wholly independent. "}, "run_times": ["melt and quench of 2 cells with the learned potential PET-MAD, 64 runs (155 atoms): 2,363 to 4,359 s each on 4 vCPUs (AMD EPYC, Intel Xeon).", "r²SCAN relaxation in our DFT code, 127 runs (155 atoms): 109 to 729 s each on 16 vCPUs (AMD EPYC, Intel Xeon).", "HSE06 single point in our DFT code, 4 runs (155 atoms): 402 to 594 s each on 16 vCPUs (AMD EPYC)."]}